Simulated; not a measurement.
{"formula": "KAgUTe3", "space_group": "Cmcm", "property": "orbital make-up of the electronic states", "method": {"name": "r²SCAN+rVV10, with Löwdin's projections of the states", "program": "our DFT code", "known_error": "In our tests on 61 crystals, our DFT code and VASP agreed within 0.05 eV on a centre and 1 point on a share nine times in ten, but another choice of orbitals often changes a share by 10 to 60% of itself, and typically moves a centre by 0.1 eV, or by 0.3 for an early metal's d and 0.7 for a metal's p."}, "notes": ["Our DFT code projects the states on free atoms' orbitals, made orthogonal by Löwdin's method, and our own script averages over energy, so counts and shares are approximate.", "A shell's centre is the mean energy of the middle 80% of its filled states, over all its element's atoms, and its marks are the means around their 10% and 90% points. Its count includes its share of the bonds, so a formally empty shell has one too.", "Energies are from the valence-band top, and states are counted down to −12 eV, or −17 for K 3p, U 6d, Te 5s and Te 5p. A shell may have gaps between its marks, so its centre is a mean and needn't be a level. Weight in a distant band can pull a mark far out, and the centre too.", "In reality the 5f states of U are much changed by spin–orbit coupling and by correlation, which are left out, so their figures are only a rough guide.", "The shares of the highest filled and the lowest empty state are means over any states that are degenerate with them. Those within 0.3 eV can differ, since a flatter band nearby can outweigh that state.", "The rest of the states lies in shells that aren't named, such as most elements' outer s, or in no orbital, as between the atoms. Most metals' empty p shells aren't projected on, so their neighbours' counts and shares take in part of that weight.", "The d shell of U is wide enough to take in part of the neighbours' states, so its weight in the filled states can be too high.", "These states are calculated without spin–orbit coupling, which would split Te 5p.", "The remaining notes are on the crystal's structure and ground state.", "A partly filled 5f shell has several states in r²SCAN, and a calculation can end in one that is up to 0.1 eV per atom above the lowest, with another gap and another ranking of the magnetic orders.", "The ground state's moments on uranium are the spins alone, without the orbital moments that spin–orbit coupling brings. The real moments on uranium, and their order, may be quite different, or they may vanish.", "With moments on an open 5f shell, the gap in r²SCAN+rVV10 was typically one to two thirds of HSE06's in our tests, both without spin–orbit coupling, which may narrow them.", "With spin–orbit coupling a gap in r²SCAN+rVV10 is usually too narrow, so it needn't be nearer the real one than the gap without.", "r²SCAN+rVV10 can choose the wrong magnetic order, or give one to a crystal that really has none."], "caution": "The crystal's structure or ground state is in some doubt; see the notes after the results.", "structure": {"cell": {"a": 4.424, "b": 15.362, "c": 11.497}, "sites": [["K", "4c", 0, 0.2463, 0.25], ["Ag", "4c", 0, 0.537, 0.25], ["U", "4a", 0, 0, 0], ["Te", "4c", 0, 0.9257, 0.25], ["Te", "8f", 0, 0.364, 0.5499]], "relaxed_in": "r²SCAN+rVV10", "starting_structure": "a calculated one from the Open Quantum Materials Database"}, "values": {"filled_shells": {"K 3p": {"electrons_per_atom": 6.0, "centre_eV": -13.98, "lower_mark_eV": -14.0, "upper_mark_eV": -13.9}, "Ag 4d": {"electrons_per_atom": 9.8, "centre_eV": -4.23, "lower_mark_eV": -4.6, "upper_mark_eV": -2.5}, "U 6d": {"electrons_per_atom": 2.5, "centre_eV": null, "lower_mark_eV": null, "upper_mark_eV": -1.1}, "U 5f": {"electrons_per_atom": 3.0, "centre_eV": -0.51, "lower_mark_eV": -1.6, "upper_mark_eV": -0.1}, "Te 5s": {"electrons_per_atom": 1.7, "centre_eV": -10.51, "lower_mark_eV": -11.0, "upper_mark_eV": -8.5}, "Te 5p": {"electrons_per_atom": 4.5, "centre_eV": -1.96, "lower_mark_eV": -4.0, "upper_mark_eV": -0.6}}, "shares_within_0.3_eV_of_the_valence_band_top_percent": {"U 5f": 77, "Te 5p": 19, "U 6d": 1, "Ag 4d": 1, "the rest": 1}, "shares_within_0.3_eV_of_the_conduction_band_bottom_percent": {"U 5f": 79, "Te 5p": 13, "U 6d": 4, "Ag 4d": 1, "Te 5s": 1, "the rest": 2}, "shares_of_the_highest_filled_state_percent": {"U 5f": 66, "Te 5p": 32, "the rest": 1}, "shares_of_the_lowest_empty_state_percent": {"U 5f": 86, "Te 5p": 6, "U 6d": 6, "Ag 4d": 1, "the rest": 1}}, "ground_state": {"method": "r²SCAN+rVV10", "program": "our DFT code", "energy_above_hull_meV_per_atom": 0, "magnetic_order": "antiferromagnetic"}, "notes_on_the_results": {"notes": ["Part of U 6d lies far down, among the s bands, which pull its lower mark down to −10.1 eV, and can pull its centre too, which comes out at −3.15 eV, so neither is given as a value.", "The highest energy at which K 3p holds most of the states is −13.91 eV, and the next band begins 2.45 eV above that.", "The remaining notes are on the crystal's structure and ground state.", "The ground state's band edges weren't searched for again with spin–orbit coupling, so its gap with that may be too wide."]}, "run_times": {"this_property": ["Our DFT code, r²SCAN+rVV10 single point with density of states (24 atoms, 48 k-points, 280-point k-mesh for the density of states, spin-polarised): 8.7 min on 32 vCPUs (AMD EPYC)."]}}